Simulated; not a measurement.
{"formula": "Cu3Au4Ga", "space_group": "Cmmm", "property": "Mössbauer parameters", "of": {"nucleus": "197Au"}, "method": {"name": "r²SCAN", "program": "dft", "known_error": "Those of linear gold(I) were 11 to 38% too small, and those of square-planar gold(III) up to 1.9 mm/s off, most of all where the measured one is near zero."}, "notes": ["Spin–orbit coupling is left out, which can move the gradients at and beside Au. In our tests it moved some heavy elements' by next to nothing, and Bi's in Bi₂Se₃ by over half."], "values": {"sites": {"Au1": {"isomer_shift_mm_per_s": null, "quadrupole_splitting_mm_per_s": -1.72, "Vzz_1e21_V_per_m2": -15.0, "asymmetry": 0.69, "Vzz_axis": "along c (towards a neighbouring Au)"}, "Au2": {"isomer_shift_mm_per_s": null, "quadrupole_splitting_mm_per_s": 1.55, "Vzz_1e21_V_per_m2": 14.5, "asymmetry": 0.24, "Vzz_axis": "along a"}}}, "structure": {"cell": {"a": 4.089, "b": 22.091, "c": 2.811}, "sites": [["Cu", "2a", 0, 0, 0], ["Cu", "4j", 0, 0.2192, 0.5], ["Au", "4i", 0, 0.3259, 0], ["Au", "4j", 0, 0.0998, 0.5], ["Ga", "2c", 0.5, 0, 0.5]], "relaxed_in": "r²SCAN", "starting_structure": "a calculated one from the Alexandria database"}, "ground_state": {"method": "r²SCAN", "program": "dft", "energy_above_hull_meV_per_atom": 70, "magnetic_order": "none"}, "notes_on_the_results": {"notes": ["The parameters are for atoms at rest. Velocities are for the γ ray of 77.3 keV. The splitting has the sign of eQVzz, for the ground level's tabulated quadrupole moment Q of +547 mb (Stone, IAEA, INDC(NDS)-0833, 2021). A site's number counts its element's sites in the structure's order.", "At Au1 the isomer shift comes out as +1.17 mm/s.", "At Au2 the isomer shift comes out as +1.32 mm/s.", "By Löwdin's projections in the DFT code, Au1's d orbitals hold 9.76 electrons, and dxy + dx²−y² − (dxz + dyz)/2 − dz² is +0.03, with z along the axis of Vzz; Au2's d orbitals hold 9.75 electrons, and dxy + dx²−y² − (dxz + dyz)/2 − dz² is −0.03, with z along the axis of Vzz. These counts move charge from anions to cations, so they compare only between sites with like neighbours, and to about 0.03 electron. A positive imbalance makes Vzz more positive, but uneven p orbitals, which aren't counted, often outweigh it.", "The isomer shift is against a source in Pt, from the density at the nucleus by a straight line that is fitted to the measured shifts of 12 sites. It misses those by nearly a fifth of their range, so the shift isn't given as a value.", "The remaining notes are on the crystal's structure and ground state.", "Another structure of this formula, one from Alexandria in space group Pmma, lies 49 meV per atom below the crystal."]}, "run_times": {"this_property": ["r²SCAN single point with electric field gradients (8 atoms, 3,040 k-points): 2.9 min on 4 vCPUs (Intel Xeon).", "r²SCAN single point with electric field gradients on a coarser k-mesh as a check (8 atoms, 1,536 k-points): 3.1 min on 4 vCPUs (Intel Xeon).", "r²SCAN single point (8 atoms, 720 k-points): 28 s on 4 vCPUs (AMD EPYC).", "Together these used 26 vCPU-minutes."]}}